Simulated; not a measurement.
{"formula": "Rb4AuHCl2", "space_group": "P2/m", "property": "electric field gradients and quadrupole couplings", "method": {"name": "r²SCAN+rVV10", "program": "dft", "known_error": "These runs use's own PAW data, which differ from the ground state's."}, "notes": ["The gradients are for atoms at rest. Vzz is the tensor's principal value of largest size. A coupling is the size of eQVzz/h, for the isotope's tabulated quadrupole moment Q (Stone, IAEA, INDC(NDS)-0833, 2021). A site's number counts its element's sites in the structure's order.", "Spin–orbit coupling is left out, which can move the gradients at and beside Au. In our tests it moved some heavy elements' by next to nothing, and Bi's in Bi₂Se₃ by over half.", "Our tests had no ²H.", "The remaining notes are on the crystal's structure and ground state.", "In our tests on compounds of Rh, Ir, Pd, Pt or Au with oxygen or a halogen, the gap in r²SCAN+rVV10 was typically 30 to 50% narrower than HSE06's, which may itself be too wide."], "values": {"sites": {"Rb1": {"Vzz_1e21_V_per_m2": -0.31, "asymmetry": 0.7, "isotope": "87Rb", "quadrupole_coupling_size_MHz": 1.01, "highest_NQR_line_MHz": 0.543}, "Rb2": {"Vzz_1e21_V_per_m2": 0.39, "asymmetry": 0.62, "isotope": "87Rb", "quadrupole_coupling_size_MHz": 1.27, "highest_NQR_line_MHz": 0.674}, "Au": {"Vzz_1e21_V_per_m2": 1.55, "asymmetry": 0.38, "Vzz_axis": "at 50° to its shortest bond (to Rb)", "isotope": "197Au", "quadrupole_coupling_size_MHz": 20.5, "highest_NQR_line_MHz": 10.5}, "H": {"Vzz_1e21_V_per_m2": -0.009, "asymmetry": 0.39, "isotope": "2H", "quadrupole_coupling_size_MHz": 0.0006, "highest_NQR_line_MHz": 0.0005}, "Cl1": {"Vzz_1e21_V_per_m2": 0.44, "asymmetry": 0.6, "isotope": "35Cl", "quadrupole_coupling_size_MHz": 0.867, "highest_NQR_line_MHz": 0.459}, "Cl2": {"Vzz_1e21_V_per_m2": -0.33, "asymmetry": 0.24, "isotope": "35Cl", "quadrupole_coupling_size_MHz": 0.647, "highest_NQR_line_MHz": 0.327}}}, "structure": {"cell": {"a": 8.026, "b": 4.597, "c": 8.03, "beta": 109.19}, "sites": [["Rb", "2m", 0.2437, 0, 0.7354], ["Rb", "2n", 0.2534, 0.5, 0.265], ["Au", "1a", 0, 0, 0], ["H", "1f", 0, 0.5, 0.5], ["Cl", "1e", 0.5, 0.5, 0], ["Cl", "1g", 0.5, 0, 0.5]], "relaxed_in": "r²SCAN+rVV10", "starting_structure": "a calculated one from the Alexandria database"}, "ground_state": {"method": "r²SCAN+rVV10", "program": "dft", "energy_above_hull_meV_per_atom": 57, "magnetic_order": "none"}, "notes_on_the_results": {"notes": ["By Löwdin's projections in the DFT code, Au's d orbitals hold 9.96 electrons, and dxy + dx²−y² − (dxz + dyz)/2 − dz² is 0.00, with z along the axis of Vzz. These counts move charge from anions to cations, so they compare only between sites with like neighbours, and to about 0.03 electron. A positive imbalance makes Vzz more positive, but uneven p orbitals, which aren't counted, often outweigh it.", "The gradient at Au is less sure than the known error says. Those of linear gold(I) were 11 to 38% too small, and those of square-planar gold(III) up to 1.9 mm/s off, most of all where the measured one is near zero."]}, "run_times": {"this_property": ["r²SCAN+rVV10 single point with electric field gradients (8 atoms, 128 k-points): 25 s on 4 vCPUs (Intel Xeon).", "r²SCAN+rVV10 single point (8 atoms, 128 k-points): 52 s on 4 vCPUs (Intel Xeon).", "Together these used 5.1 vCPU-minutes."]}}